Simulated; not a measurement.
{"formula": "K3SbS3", "space_group": "P2_13", "property": "band gap", "method": {"name": "HSE06, without phonons or spin–orbit coupling, but for the values that name the coupling", "program": "dft", "known_error": "In our tests on 150 semiconductors to which it gave 1 to 4 eV, HSE06 missed the measured gap by 0.3 eV on average, and was up to about 1 eV too narrow in ionic ones."}, "notes": ["HSE06's band edges were sought on its k-mesh, at points where the ground state's bands lie at or near their edges, and where its own levels pointed to a narrower gap. So a place that symmetry doesn't fix is usually taken from those bands, and is only rough.", "The change that spin–orbit coupling makes to the gap is from HSE06 made self-consistent with it.", "Coordinates of k are in the reciprocal axes of the conventional cell."], "values": {"band_gap_eV": 3.55, "gap_type": "indirect", "valence_top_at": "near k = (0.4, 0, 0)", "conduction_bottom_at": "R", "least_direct_gap_eV": 3.65, "least_direct_gap_at": "near k = (0.3, 0.3, 0.3)", "band_gap_with_spin_orbit_eV": 3.51, "least_direct_gap_with_spin_orbit_eV": 3.59}, "structure": {"cell": {"a": 9.386}, "sites": [["K", "4a", 0.0611, 0.0611, 0.0611], ["K", "4a", 0.5669, 0.5669, 0.5669], ["K", "4a", 0.8226, 0.8226, 0.8226], ["Sb", "4a", 0.2805, 0.2805, 0.2805], ["S", "12b", 0.0321, 0.2537, 0.3511]], "relaxed_in": "r²SCAN+rVV10", "starting_structure": "a calculated one from the Materials Project"}, "ground_state": {"method": "r²SCAN+rVV10", "program": "dft", "energy_above_hull_meV_per_atom": 0, "band_gap_eV": 3.01, "band_gap_with_spin_orbit_eV": 2.98, "magnetic_order": "none"}, "run_times": {"this_property": ["HSE06 single point with band energies (28 atoms, 2×2×2 k-mesh, bands at 3 k-points): 45 s on 32 vCPUs (AMD EPYC).", "HSE06 single point with band energies (28 atoms, 4 k-points, bands at 4 k-points): 60 s on 16 vCPUs (AMD EPYC).", "HSE06+SOC single point with band energies (28 atoms, 4 k-points, bands at 4 k-points): 5.5 min on 32 vCPUs (AMD EPYC).", "Together these used 3.6 vCPU-hours."]}}